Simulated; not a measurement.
{"formula": "TlNpI6", "space_group": "C2/m", "property": "a calculation that gave no result", "of": {"calculation": "the peeling of one layer"}, "method": {"name": "the peeling of one layer, for the crystal as relaxed in r²SCAN+rVV10", "program": "The DFT code for the ground state"}, "notes": ["The remaining notes are on the crystal's structure and ground state.", "A partly filled 5f shell has several states in r²SCAN, and a calculation can end in one that is up to 0.1 eV per atom above the lowest, with another gap and another ranking of the magnetic orders.", "The ground state's moments on neptunium are the spins alone, without the orbital moments that spin–orbit coupling brings. The real moments on neptunium, and their order, may be quite different, or they may vanish.", "r²SCAN+rVV10 can choose the wrong magnetic order, or give one to a crystal that really has none."], "structure": {"cell": {"a": 7.986, "b": 12.225, "c": 7.593, "beta": 106.15}, "sites": [["Tl", "2a", 0, 0, 0], ["Np", "2d", 0, 0.5, 0.5], ["I", "4i", 0.2316, 0, 0.6949], ["I", "8j", 0.1906, 0.3302, 0.7508]], "relaxed_in": "r²SCAN+rVV10", "starting_structure": "a calculated one from the Alexandria database"}, "ground_state": {"method": "r²SCAN+rVV10", "program": "dft", "energy_above_hull_meV_per_atom": 109, "magnetic_order": "antiferromagnetic"}, "notes_on_the_results": {"notes": ["One of the crystal's layers was to be taken out into vacuum, but on the k-points that this needs, the crystal's electrons seem to have settled in another state than in its relaxation.", "The remaining notes are on the crystal's structure and ground state.", "r²SCAN puts the filled 5f levels of neptunium too high and the empty ones too low, so the real gap may be much wider than r²SCAN's, as it was by 1.5 to 2 eV in our tests of three dioxides. The ground state leaves out spin–orbit coupling, which may narrow or close its gap."]}, "run_times": {"this_calculation": ["r²SCAN+rVV10 single point, 2 runs (16 atoms, 48 k-points, spin-polarised): 4.2 to 19 min each on 16 vCPUs (Intel Xeon)."]}}